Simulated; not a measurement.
{"formula": "AuSb", "space_group": "P6_3/mmc", "property": "relaxed structure and formation energy", "method": {"name": "r²SCAN", "program": "dft", "known_error": "On compounds other than oxides and halides in our tests, it missed measured formation enthalpies by 0.06 eV per atom and volumes by 1.6% on average. Its competing phases and elements may have used any of our builds. Put on one zero, their energies agreed within 0.13 meV per atom in nine of ten, but about one magnetic run in fifty ended in another state."}, "notes": ["A learned potential took the relaxation's first steps, and DFT finished it. No distortion of lower symmetry was looked for, except any that an order of spins or orbitals brings, so the crystal may be unstable against one.", "The values with spin–orbit coupling rest on a further run, with no atom moved. All the others leave it out.", "The hull is built from a list of measured and predicted phases of these elements, in the same method. Most of those were relaxed by a learned potential and then loosely by DFT, which in a few left the potential's cell as it was.", "In our tests the cohesive energies of 22 transition metals missed by 0.4 eV per atom on average, and a compound carries its elements' errors in proportion.", "The states at the Fermi level are averaged over about 0.1 eV.", "The formation energy is relative to fcc Au and rhombohedral Sb."], "caution": "Some of these results are doubtful; see the notes after them.", "values": {"formation_energy_eV_per_atom": 0.016, "energy_above_hull_meV_per_atom": 60, "cohesive_energy_eV_per_atom": 2.97, "band_gap_eV": 0.0, "states_at_fermi_level_per_eV_per_atom": 0.42, "unenhanced_sommerfeld_coefficient_mJ_per_K2_per_mol_of_atoms": 0.99, "density_g_per_cm3": 11.16, "volume_Å3_per_atom": 23.71, "magnetic_order": "none", "formation_energy_with_spin_orbit_eV_per_atom": 0.011, "band_gap_with_spin_orbit_eV": 0.0, "states_at_fermi_level_with_spin_orbit_per_eV_per_atom": 0.41, "dimensions_of_bonding": 3, "is_polar": false, "nearest_neighbours_Å": {"Au–Au": 2.8, "Au–Sb": 2.91}, "neighbours": {"Au": "2 Au at 2.80 Å and 6 Sb at 2.91 Å", "Sb": "6 Au at 2.91 Å"}, "shortest_distances_of_other_pairs_Å": {"Sb–Sb": 3.79}, "lowest_mixture_of_other_formulas": [{"formula": "AuSb2", "space_group": "Pa-3", "share_of_atoms": 0.75, "formation_energy_eV_per_atom": -0.059, "structure_is_from": "the Materials Project"}, {"formula": "Au", "share_of_atoms": 0.25}], "energy_above_that_mixture_meV_per_atom": 60}, "structure": {"cell": {"a": 4.423, "c": 5.598}, "sites": [["Au", "2a", 0, 0, 0], ["Sb", "2c", "1/3", "2/3", 0.25]], "relaxed_in": "r²SCAN", "before_relaxation": {"source": "a calculated one from the Alexandria database", "space_group": "P6_3/mmc", "cell": {"a": 4.46, "c": 5.65}, "sites": [["Au", "2a", 0, 0, 0], ["Sb", "2c", "1/3", "2/3", 0.25]]}}, "notes_on_the_results": {"notes": ["Another structure of this formula, one from Alexandria in space group Fm-3m, lies 33 meV per atom below the crystal. That structure has a formation energy of −0.017 eV per atom and 23.1 Å³ per atom, and is listed with 2 atoms in its primitive cell. On its own mesh of k-points, that structure's gap is zero in r²SCAN.", "No lower state came from starting with parallel spins."]}, "run_times": {"relaxation_and_ground_state": ["The learned potential PET-MAD, first guess at the structure, which DFT may not use (4 atoms): 10 s on 4 vCPUs (AMD EPYC).", "r²SCAN single point, 4 runs (4 atoms): from 5 s (448 k-points, light settings) to 11 s (448 k-points, spin-polarised, light settings) on 4 vCPUs (Intel Xeon), summing to 32 s.", "r²SCAN relaxation (4 atoms, 567 k-points, 5 steps): 10 s on 4 vCPUs (Intel Xeon).", "r²SCAN relaxation (4 atoms, 2,700 k-points, 4 steps): 5 s on 16 vCPUs (AMD EPYC).", "r²SCAN single point with band energies (4 atoms, 567 k-points, bands at 201 k-points): 14 s on 4 vCPUs (Intel Xeon).", "r²SCAN single point with density of states (4 atoms, 1,859 k-points): 10 s on 4 vCPUs (Intel Xeon).", "r²SCAN+SOC single point with density of states (4 atoms, 1,859 k-points): 12 s on 16 vCPUs (AMD EPYC).", "Together these used 9.6 vCPU-minutes."]}}